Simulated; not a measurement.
{"formula": "Na3Y3US8", "space_group": "R-3m", "property": "effective masses", "method": {"name": "r²SCAN without spin–orbit coupling or phonons, as the bare bands' conductivity masses, averaged over each edge's carriers at 300 K", "program": "The DFT code and BoltzTraP2 26.3.1"}, "notes": ["A carrier's mass is the harmonic mean over directions.", "The distance to the next band is the least at one k-point, among the states within 0.1 eV of the edge.", "The masses are averaged over magnetic domains.", "The moments are held in their order, which a real crystal may have lost at 300 K. Another order, even of nearly the same energy, can halve or double a heavy mass.", "Values are capped at 50 mₑ. A heavier mass is only rough, and the interpolation's noise can make it far too light.", "In reality an actinide's 5f bands are much changed by spin–orbit coupling and by correlation, which are left out, so the figures for any edge that is made of them are only a rough guide.", "The remaining notes are on the crystal's structure and ground state.", "A partly filled 5f shell has several states in r²SCAN, and a calculation can end in one that is up to 0.1 eV per atom above the lowest, with another gap and another ranking of the magnetic orders.", "The ground state's moments on uranium are the spins alone, without the orbital moments that spin–orbit coupling brings. The real moments on uranium, and their order, may be quite different, or they may vanish.", "r²SCAN puts the filled 5f levels of uranium too high and the empty ones too low, so the real gap may be much wider than r²SCAN's.", "r²SCAN can choose the wrong magnetic order, or give one to a crystal that really has none."], "caution": "Some of these results are doubtful; see the notes after them.", "structure": {"cell": {"a": 7.991, "c": 19.887}, "sites": [["Na", "9d", 0.5, 0, 0.5], ["Y", "9e", 0.5, 0, 0], ["U", "3a", 0, 0, 0], ["S", "6c", 0, 0, 0.2574], ["S", "18h", 0.1648, 0.8352, 0.0742]], "relaxed_in": "r²SCAN", "starting_structure": "a calculated one from the Alexandria database"}, "values": {"electron_mass_mₑ": 11, "electron_masses_by_direction_mₑ": {"in the ab plane": 7.5, "along c": "over 50"}, "electron_density_of_states_mass_mₑ": 9.4, "effective_density_of_conduction_states_at_300_K_per_cm3": 7.2e+20, "distance_to_the_next_conduction_band_of_its_spin_eV": 0.14, "hole_mass_mₑ": 23, "hole_masses_by_direction_mₑ": {"in the ab plane": 18, "along c": "over 50"}, "hole_density_of_states_mass_mₑ": 13, "effective_density_of_valence_states_at_300_K_per_cm3": 1.2e+21, "distance_to_the_next_valence_band_of_its_spin_eV": 0.04}, "ground_state": {"method": "r²SCAN", "program": "dft", "energy_above_hull_meV_per_atom": 18, "magnetic_order": "antiferromagnetic"}, "notes_on_the_results": {"notes": ["Electrons: 7.50 mₑ in the ab plane and 510 along c, with a harmonic mean of 11.2. Their density-of-states mass, with all bands and valleys, is 9.41 mₑ. At the edge's own wavevector, the next band of its spin lies 0.31 eV higher. Among the states within 0.1 eV of the edge, that vertical distance falls to about 0.14 eV.", "Holes: 17.8 mₑ in the ab plane and 64 along c, with a harmonic mean of 23.5. Their density-of-states mass, with all bands and valleys, is 13.1 mₑ. At the edge's own wavevector, the next band of its spin lies 0.07 eV lower. Among the states within 0.1 eV of the edge, that vertical distance falls to about 0.04 eV.", "HSE06 puts a band edge in another valley, so the masses may differ from these.", "The gap of these bands, 0.92 eV, is well under HSE06's, 2.72, so their edges may be other states than the real ones, or have other shapes.", "The magnetic cell is twice as large as the crystal's primitive cell. That folds the bands, so the next band can be the same one, brought from another wavevector."], "on_the_method": {"known_error": "We have no test on magnets or on bands as narrow as its electrons' and holes', whose masses depend strongly on the functional, and whose real carriers often hop as small polarons."}}, "run_times": {"this_property": ["r²SCAN single point with band energies, 4 runs (30 atoms, 60 k-points, spin-polarised): from 3.9 min (bands at 46 k-points) to 5.5 min (bands at 207 k-points) on 16 vCPUs (Intel Xeon), summing to 19 min.", "BoltzTraP2, band interpolation and Boltzmann transport (30 atoms, 10 bands, 213 irreducible k-points): 3 s on 4 vCPUs (AMD EPYC).", "Together these used 5.0 vCPU-hours."]}}